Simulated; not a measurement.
{"formula": "Sr3Mn2O7", "space_group": "I4/mmm", "property": "band gap and magnetic moments under pressure", "method": {"name": "r²SCAN+U (U = 1.7 eV on Mn), from cells of slightly less and more volume with the shape and atoms relaxed, at 0 K", "program": "dft", "known_error": "In our tests of r²SCAN on nine mostly stiff crystals without moments, the gap's dE/d ln V was on average 1.0 eV from the measured one and its dE/dP 7 meV per GPa, though a soft crystal's error per GPa can be many times that, and those tests say nothing of a magnet's slopes."}, "notes": ["The remaining notes are on the crystal's structure and ground state.", "In our tests on oxides, the gap in r²SCAN with a U missed measured ones by 0.5 eV on average, and was about as often too wide as too narrow.", "r²SCAN+U can choose the wrong magnetic order, or give one to a crystal that really has none."], "structure": {"cell": {"a": 3.796, "c": 20.078}, "sites": [["Sr", "2a", 0, 0, 0], ["Sr", "4e", 0, 0, 0.1835], ["Mn", "4e", 0, 0, 0.4035], ["O", "2b", 0, 0, 0.5], ["O", "4e", 0, 0, 0.3086], ["O", "8g", 0, 0.5, 0.0957]], "relaxed_in": "r²SCAN+U (U = 1.7 eV on Mn)", "starting_structure": "a calculated one from the Materials Project"}, "values": {"gap_slope_with_pressure_meV_per_GPa": 29.4, "gap_slope_with_log_volume_eV": -4.46, "least_direct_gap_slope_with_log_volume_eV": -4.46, "log_moment_slope_with_log_volume": 0.43, "hydrostatic_bulk_modulus_GPa": 152}, "ground_state": {"method": "r²SCAN+U", "program": "dft", "energy_above_hull_meV_per_atom": 13, "band_gap_eV": 1.06, "magnetic_order": "antiferromagnetic"}, "notes_on_the_results": {"notes": ["With 2% less and more volume (steps of 0.02 in ln V), and the shape and atoms relaxed, in the same magnetic order, the pressure changes by +3.20 and −2.88 GPa, which is a bulk modulus of 152 GPa. Each 1% of volume changes a by 0.32% and c by 0.37%.", "The r²SCAN+U gap changes by +91 meV when squeezed and by −88 meV when stretched, so dE/d ln V is −4.46 eV and dE/dP is 29.4 meV per GPa.", "The gap stays direct, so the least direct gap has nearly the same slope.", "The integral of the spin density's size, which is 0.53 μB per atom, changes by −0.84% when squeezed and by +0.86% when stretched, so d ln m/d ln V is 0.43."]}, "run_times": {"this_property": ["r²SCAN+U relaxation in a fixed cell, 6 runs (24 atoms, 189 k-points, spin-polarised): from 16 s (2 steps) to 32 s (4 steps) on 16 vCPUs (AMD EPYC), summing to 2.6 min.", "r²SCAN+U single point with band energies, 3 runs (24 atoms, 189 k-points, bands at 34 k-points, spin-polarised): 20 to 25 s each on 16 vCPUs (AMD EPYC), summing to 66 s.", "Together these used 59 vCPU-minutes."]}}